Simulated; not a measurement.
{"formula": "Na2BaCeBr8", "space_group": "P2/m", "property": "Bader charges", "method": {"name": "r²SCAN+rVV10, with Bader's analysis of the density", "program": "our DFT code", "known_error": "In our tests on over 100 crystals, our DFT code's and VASP's mean charges of an element differed by 0.01 e in the median, and by about 0.3 e at most, in perchlorates, where our DFT code's match a calculation with all the electrons."}, "notes": ["Sites are numbered by element in the order of the structure's list, and are given only where an element's atoms differ by 0.05 e or more.", "A Bader charge is not an oxidation state: in a salt it's usually smaller, and in an alloy it also counts how the atoms share the space.", "Our own script averages the atoms' charges, and gives any maximum of the density on a bond between two like atoms of a non-metal or metalloid to those atoms.", "The remaining notes are on the crystal's structure and ground state.", "r²SCAN leaves the 4f electron of trivalent Ce at the Fermi level, which can make an insulator a metal. A partly filled 4f shell has several states in r²SCAN, and a calculation can end in one that is up to 0.1 eV per atom above the lowest."], "caution": "The crystal's structure or ground state is in some doubt; see the notes after the results.", "structure": {"cell": {"a": 6.721, "b": 9.197, "c": 6.803, "beta": 90.79}, "sites": [["Na", "2i", 0, 0.2404, 0], ["Ba", "1g", 0.5, 0, 0.5], ["Ce", "1h", 0.5, 0.5, 0.5], ["Br", "2m", 0.2382, 0, 0.1261], ["Br", "2n", 0.2552, 0.5, 0.1674], ["Br", "4o", 0.2546, 0.2838, 0.6529]], "relaxed_in": "r²SCAN+rVV10", "starting_structure": "a calculated one from the Alexandria database"}, "values": {"mean_charges_e": {"Na": 0.88, "Ba": 1.57, "Ce": 2.06, "Br": -0.68}, "charges_of_unlike_sites_e": {"Br1": -0.81, "Br2": -0.62, "Br3": -0.64}, "mean_basin_volumes_Å3": {"Na": 10.1, "Ba": 28.6, "Ce": 18.8, "Br": 43.1}}, "ground_state": {"method": "r²SCAN+rVV10", "program": "our DFT code", "energy_above_hull_meV_per_atom": 78, "magnetic_order": "none"}, "notes_on_the_results": {"notes": ["The basins leave out 2% of the cell, where the density is under 0.001 electrons per bohr³.", "The remaining notes are on the crystal's structure and ground state.", "In r²SCAN+rVV10, a gap as narrow as this crystal's is often half the real one, or less.", "Its Ce comes out tetravalent, with no moment, which is doubtful in a compound without N, O, F or Cl: in our tests Ce was trivalent in all 30 such compounds that had a gap and a measured structure, though most of their formulas ask for that. So the real crystal, if it exists, may have moments on Ce, and then a narrower gap or none, whatever the method's usual error."]}, "run_times": {"this_property": ["Our DFT code, r²SCAN+rVV10 single point with Bader charges (12 atoms, 96 k-points): 20 s on 16 vCPUs (Intel Xeon)."]}}